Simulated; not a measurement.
{"formula": "Ti2Ta2Co", "space_group": "I4/mmm", "property": "optical response and colour of a metal", "method": {"name": "r²SCAN", "program": "dft", "known_error": "In our tests on 21 metals, its reflectance near 633 nm missed the measured one by 4 percentage points in the median, but by 19 to 28 in copper, TiN and AuAl₂, and in an earlier test by 38 in VN."}, "notes": ["The spectrum is that of independent particles, without local fields or spin–orbit coupling. The free electrons' damping isn't calculated, but taken as 0.1 eV. The transitions between bands are smeared by 0.1 eV, and their lifetimes, which would smooth peaks and dips, are left out.", "A reflectance is a flat surface's at normal incidence, and the colour is that of its mirror reflection in daylight. They and ε are means over polarisations. The film is free-standing and has that mean ε, and the sunlight is AM1.5G. The sphere is far smaller than the wavelength, and a value for a range is a mean over photon energy. The dip is the lowest clear local minimum from 390 to 750 nm, and its place is only rough.", "These are the figures of the magnetic order that is given, and can change much with that order. The plasma energy and colour can be far off if the moments are false.", "The lowest plasmon is taken as the first energy at which ε₁ rises through zero with an ε₂ under 2, or under 5 if that zero is sharp. The strongest peak of energy loss can lie far higher. Over 8 eV ε₁ often grazes zero, so the plasmon can be many eV wide, and another zero could have counted. Its energy hasn't been tested against measurement.", "The remaining notes are on the crystal's structure and ground state.", "r²SCAN puts the magnetic metals Cr, Fe and Co too low in energy beside many of their compounds, so one that has been made can seem unstable, most of all where that element is among its competing phases.", "r²SCAN can give a metal moments that are too large, or that the real one lacks, and can choose the wrong order."], "structure": {"cell": {"a": 3.123, "c": 16.386}, "sites": [["Ti", "4e", 0, 0, 0.4109], ["Ta", "4e", 0, 0, 0.1961], ["Co", "2a", 0, 0, 0]], "relaxed_in": "r²SCAN", "starting_structure": "a guess, made by putting other elements into a known structure and scaling its cell"}, "values": {"unscreened_plasma_energy_of_free_electrons_eV": 4.91, "least_unscreened_plasma_energy_over_polarisations_eV": 2.08, "polarisation_of_plasmon_and_onset": "across c", "lowest_plasmon_eV": 19.75, "interband_onset_eV": null, "reflectance_percent": {"450 nm": 53, "550 nm": 54, "633 nm": 60, "650 nm": 60}, "permittivity_at_633_nm": {"ε1": -4.2, "ε2": 23}, "dip_in_reflectance": {"wavelength_nm": 410, "reflectance_percent": 51}, "interband_ε2": {"0.5 eV": 79, "0.75 eV": 58, "1 eV": 37, "1.25 eV": 27, "1.5 eV": 26, "2 eV": 22, "3 eV": 17, "5 eV": 11}, "plasmonic_quality_−ε1/ε2_at_633_nm": 0.18, "colour_CIELAB": {"L*": 79, "a*": 4, "b*": 3, "C*": 5}, "sunlight_absorbed_by_an_opaque_piece_percent": 37, "daylight_through_a_10_nm_film_percent": 23, "width_of_hyperbolic_range_eV": 0.0, "absorption_of_a_small_sphere_in_water_um2_per_um3": {"400 to 700 nm": 13, "700 to 1350 nm": 4.6}, "mean_interband_ε2_from_800_to_2500_nm": 42}, "ground_state": {"method": "r²SCAN", "program": "dft", "energy_above_hull_meV_per_atom": 82, "magnetic_order": "antiferromagnetic"}, "notes_on_the_results": {"notes": ["The free electrons' plasma energy is 4.91 eV (5.8 across c and 2.1 along c). The plasmon is given for light polarised across c, where the crystal conducts best. With the transitions between bands, the lowest plasmon lies at 19.75 eV, where that polarisation's ε₁ rises through zero and ε₂, with the free electrons' part, is 0.52.", "For light polarised across c, the ε₂ of the transitions between bands is already over 1 at 0.3 eV, the lowest energy that is looked at, so no onset is given. A clear window, in which it stays under 1 just above the plasmon, is looked for only where the plasmon lies under 5 eV.", "At 633 nm, by axis, ε is −6.9 + 23i across c and 1.1 + 24i along c. Depending on the polarisation, it reflects 62% across c and 56% along c, a contrast of 6 points.", "The absorption of a small sphere of it in water has no strong, clear peak between 0.5 and 5 eV, but rises to 49 μm² per μm³ by 5 eV. The sphere's plasmon needs ε₁ near −3.5 and a small ε₂.", "From 1.35 eV to 3.33 eV, ε₁ is negative for one polarisation and positive for another, and that is the widest of several such stretches. But to count as hyperbolic it has to be larger in size than ε₂ in both, and no such range is 0.05 eV wide. Within that stretch it comes nearest at 1.56 eV, where ε is −6.5 + 27i across c and 4.8 + 26i along c."]}, "run_times": {"this_property": ["r²SCAN single point with independent-particle optics (10 atoms, 512 k-points, 128-point k-mesh for the optics, 170 bands, k·p interpolation between the k-points, spin-polarised): 2.7 min on 4 vCPUs (AMD EPYC)."]}}